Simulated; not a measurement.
{"material": "amorphous SiO₂/largely crystalline HfO₂ with an oxide layer of Sm, at 10.9×10¹⁴ cations/cm²", "family": "thinner and thicker dipole layers between amorphous silica and largely crystalline hafnia", "design": {"dopant": "Sm", "codopant": null, "share": 50, "cations": 12}, "added_cations_1e14_per_cm2": {"Sm": 10.88}, "method": "Learned potentials made this structure. NEP89 quenched the two films, and PET-MAD relaxed them, and then, with every mass set to 25 u, melted the middle of the stack at 5000 K, held it at 3200 K for 4.5 ps, cooled it to 1400 K in 9 ps and then to 100 K, and relaxed it. r²SCAN in our DFT code at 500 eV (PAW, Γ point, dipole correction) then relaxed it for up to 12 steps, towards 0.12 eV/Å. Atoms tagged 0 stayed where the potentials put them, and those tagged 2 moved as one body. The undoped stacks' and crystalline oxides' values were calculated beforehand in our DFT code, with the same PAW files. A threshold shift is the vacuum step of a blank, which is the same stack with a layer of HfO₂, less this stack's. The learned potential is poor for open 4f shells, so it melted Y in place of Sm, and only the DFT relaxation tells the two apart. There Sm is trivalent, with its 4f electrons held in the core, so their levels are left out of the gap. The blank's layer has as many cations as this one. What HSE06 adds to the blank is taken from a blank with eight. No cell was tested for whether bonds still join the silica to the hafnia.", "check_against_measurements": "At this dose the method failed its check. With La, Al and Y, mean shifts from the blank were 0.37 V off, where predicting no shift gives 0.29, though the three came out in the measured order. From the stack with no layer, which wasn't the check's zero, they were 0.20 V off. The measured values were interpolated or scaled from other doses, and the other elements and quantities are unchecked at this one. No measured shift was compared for Sm.", "limits": "There is no silicon channel, gate metal or fixed charge, and the layer was put at the interface by hand. The potentials have no explicit long-range electrostatics. PET-MAD's energies favour large dipoles more than r²SCAN's do, so it probably exaggerates differences between layers. The slab's free faces can set its gap. The melt's height is fixed by an assumed volume for each oxide, which the added thickness mostly repeats.", "note": "This is one small glass. Its step scatters from glass to glass by 0.6 to 1.2 V, depending on the layer, so only the mean of many is a prediction. A state's shares are as our DFT code divides it among the atoms, and another division would give other shares.", "caution": "Some of these results are doubtful; see the notes after them.", "zero_of_the_shifts": "The blank only adds HfO₂ to HfO₂, which should shift nothing, yet its vacuum step lies 0.41 ± 0.05 V from that of the stack with no layer, for an unknown cause. So the zero of these shifts is unsure by about that much, and those from the blank were mostly more negative than the measured ones.", "threshold_shift_of_all_cells_V": {"mean": -0.687, "standard_error": 0.083, "cells": 125, "mean_from_the_stack_with_no_layer": -0.275}, "r2SCAN": {"vacuum_step_hafnia_less_silica_eV": -0.826, "slab_gap_eV": 4.127, "highest_filled_state_shares": {"O": 0.96, "Si": 0.0, "Hf": 0.04, "Sm": 0.0}, "lowest_empty_state_shares": {"O": 0.62, "Si": 0.03, "Hf": 0.06, "Sm": 0.28}, "threshold_shift_V": -1.048, "largest_force_left_eV_per_angstrom": 0.269, "dopants": {"Sm": {"effective_coordination_number": 4.97, "oxygen_bond_angstrom": 2.317, "share_of_its_oxygens_on_Si": 0.38, "share_of_its_oxygens_on_Hf": 0.51}}, "Si_O_Si_bridges": 42, "oxygens_on_one_Si": 12, "O_O_bonds": 0}, "structure_from_the_learned_potentials": {"cell_angstrom": [10.5, 10.5, 31.0], "elements": "O O O O Si O O Si O Si O Si O O O O O Si Si O O Si Si Si O Si O O O Si O O O Si Si O O O Si O Si O O Si O Si O O Si O O O O O Si O O O O O O Si O Si Si O O O Si O O Si O O Hf O O O O O Hf O Hf Hf O O O Hf Hf O Hf Hf O O Hf Hf O O O O O O O O O Hf O O Hf Hf O O O O O O O Hf O O O Hf Hf Hf O Hf Hf O O O Hf O O O Hf O O O Hf O Hf O Hf O Sm O Sm O O O Sm O Sm O O Sm O Sm O Sm O O O O Sm O O Sm O O O Sm Sm Sm", "tags": "111010101100111010101010011111110101000001110000000000011001110011110001112212122212112122222111111122121221212212112121112111222212211221112122111111111111111111111111111111", "positions_angstrom": [[2.824, 8.498, 12.285], [7.715, 7.883, 10.195], [9.76, 2.156, 12.274], [5.884, 2.443, 5.761], [9.936, 2.501, 10.696], [0.564, 1.267, 5.676], [7.561, 0.62, 12.237], [8.22, 1.629, 8.561], [8.987, 5.934, 9.361], [3.011, 5.977, 10.392], [4.979, 0.571, 7.526], [3.121, 4.092, 7.944], [8.277, 7.876, 12.844], [0.903, 9.173, 10.443], [0.332, 8.643, 13.028], [8.508, 2.124, 5.521], [6.081, 8.979, 11.775], [9.2, 8.319, 6.138], [1.719, 8.391, 9.263], [8.0, 7.351, 5.532], [5.648, 0.614, 10.313], [5.835, 0.018, 8.779], [7.085, 7.72, 11.69], [1.862, 1.843, 9.038], [3.276, 1.653, 5.892], [4.406, 8.046, 9.165], [8.492, 2.141, 10.051], [3.354, 4.801, 9.368], [3.306, 10.202, 14.89], [9.856, 7.356, 12.935], [10.4, 4.051, 10.553], [1.794, 6.839, 9.781], [7.012, 6.582, 7.809], [9.391, 5.313, 10.795], [3.934, 6.487, 6.43], [3.198, 9.082, 9.361], [9.583, 1.3, 7.758], [5.411, 6.386, 5.736], [4.66, 1.943, 6.71], [0.157, 7.94, 5.489], [6.974, 6.236, 6.208], [1.584, 0.357, 12.531], [3.01, 2.027, 10.135], [8.518, 1.574, 13.144], [1.915, 0.639, 7.946], [9.534, 1.0, 6.154], [1.792, 3.168, 8.076], [2.84, 7.321, 5.571], [8.152, 7.243, 8.769], [7.395, 0.229, 8.373], [2.162, 9.77, 5.685], [4.149, 7.168, 7.872], [7.429, 4.682, 5.889], [3.195, 5.057, 6.656], [1.643, 8.293, 6.068], [5.066, 0.433, 13.036], [4.34, 6.992, 10.417], [9.048, 9.944, 5.887], [7.467, 2.858, 7.803], [8.206, 4.752, 11.73], [2.872, 5.357, 11.872], [6.082, 0.1, 11.804], [4.41, 3.12, 7.8], [1.981, 0.748, 6.301], [4.891, 10.078, 14.463], [0.526, 1.627, 9.948], [5.713, 8.915, 8.893], [6.234, 6.447, 12.178], [7.337, 3.072, 6.195], [9.196, 7.953, 7.741], [1.437, 8.235, 7.665], [1.488, 9.338, 12.006], [8.346, 7.747, 19.628], [2.54, 7.444, 20.09], [2.173, 0.612, 25.083], [0.421, 7.011, 25.508], [2.355, 0.234, 19.609], [2.177, 9.859, 23.499], [2.62, 6.572, 14.678], [5.674, 9.866, 23.496], [9.172, 0.613, 25.081], [5.674, 7.339, 23.696], [9.379, 7.538, 17.869], [5.673, 0.616, 25.08], [0.725, 5.918, 21.66], [1.473, 0.115, 16.538], [5.673, 2.089, 23.69], [6.643, 7.088, 20.399], [7.424, 8.453, 23.979], [7.424, 4.57, 25.452], [5.673, 5.865, 25.084], [0.425, 3.198, 23.981], [3.925, 4.57, 25.456], [10.262, 0.561, 20.648], [9.198, 9.268, 20.859], [8.996, 1.926, 21.336], [5.353, 8.52, 14.406], [4.804, 1.077, 20.898], [7.344, 8.431, 21.848], [0.072, 3.212, 21.881], [0.424, 4.568, 25.453], [9.174, 7.334, 23.687], [0.414, 8.669, 21.802], [7.427, 7.013, 25.506], [7.714, 0.288, 20.98], [7.424, 3.203, 23.979], [2.174, 7.331, 23.693], [4.762, 6.08, 21.057], [3.922, 8.451, 23.983], [9.646, 4.906, 21.151], [7.424, 9.82, 25.454], [0.422, 9.818, 25.45], [7.342, 3.004, 21.941], [2.174, 2.081, 23.692], [9.038, 3.25, 19.865], [5.459, 8.728, 19.808], [3.921, 7.011, 25.511], [5.815, 4.254, 21.366], [9.175, 2.084, 23.692], [8.499, 8.654, 16.53], [3.93, 8.928, 21.906], [2.19, 9.274, 21.038], [3.923, 3.202, 23.981], [1.439, 5.481, 18.241], [5.63, 0.392, 15.705], [4.15, 7.413, 18.777], [2.173, 5.862, 25.085], [5.673, 4.617, 23.498], [3.923, 1.761, 25.507], [3.925, 9.82, 25.456], [6.69, 4.453, 13.053], [7.422, 1.763, 25.505], [9.171, 9.862, 23.496], [6.304, 5.464, 14.695], [5.753, 10.031, 21.382], [9.174, 4.611, 23.495], [0.423, 1.76, 25.511], [7.571, 5.464, 21.126], [2.642, 5.47, 21.498], [8.497, 5.981, 16.887], [9.173, 5.864, 25.079], [10.09, 5.578, 19.163], [0.424, 8.448, 23.978], [2.176, 4.61, 23.5], [3.443, 2.388, 19.97], [3.682, 8.728, 17.391], [7.636, 7.129, 15.221], [0.717, 4.335, 16.825], [10.207, 9.135, 19.016], [7.016, 3.24, 16.969], [4.157, 7.064, 13.052], [7.615, 2.714, 13.893], [2.172, 8.328, 15.879], [5.087, 3.591, 12.489], [3.769, 2.463, 17.762], [3.682, 0.445, 17.052], [9.246, 0.838, 14.399], [3.132, 3.03, 12.01], [10.21, 6.446, 11.655], [0.316, 0.542, 18.39], [5.89, 6.364, 18.588], [0.847, 7.198, 17.239], [9.392, 1.78, 17.266], [3.387, 5.833, 17.723], [1.127, 5.044, 14.748], [9.862, 6.472, 14.296], [1.774, 3.098, 13.922], [7.663, 1.435, 15.995], [2.227, 4.435, 19.863], [5.359, 3.601, 19.598], [3.846, 3.667, 21.862], [5.214, 4.276, 17.6], [1.038, 1.094, 14.435], [8.98, 3.945, 17.764]]}, "structure_after_r2SCAN": {"cell_angstrom": [10.5, 10.5, 31.0], "elements": "O O O O Si O O Si O Si O Si O O O O O Si Si O O Si Si Si O Si O O O Si O O O Si Si O O O Si O Si O O Si O Si O O Si O O O O O Si O O O O O O Si O Si Si O O O Si O O Si O O Hf O O O O O Hf O Hf Hf O O O Hf Hf O Hf Hf O O Hf Hf O O O O O O O O O Hf O O Hf Hf O O O O O O O Hf O O O Hf Hf Hf O Hf Hf O O O Hf O O O Hf O O O Hf O Hf O Hf O Sm O Sm O O O Sm O Sm O O Sm O Sm O Sm O O O O Sm O O Sm O O O Sm Sm Sm", "tags": "111010101100111010101010011111110101000001110000000000011001110011110001112212122212112122222111111122121221212212112121112111222212211221112122111111111111111111111111111111", "positions_angstrom": [[2.897, 8.673, 12.176], [7.724, 8.024, 10.118], [9.695, 2.237, 12.287], [5.884, 2.443, 5.761], [9.934, 2.603, 10.71], [0.564, 1.267, 5.676], [7.349, 0.964, 12.143], [8.22, 1.629, 8.561], [8.955, 5.974, 9.43], [2.947, 5.959, 10.401], [4.979, 0.571, 7.526], [3.121, 4.092, 7.944], [8.403, 8.473, 12.634], [0.904, 9.26, 10.385], [0.458, 8.911, 12.997], [8.508, 2.124, 5.521], [6.062, 9.217, 11.708], [9.2, 8.319, 6.138], [1.713, 8.415, 9.252], [8.0, 7.351, 5.532], [5.573, 0.778, 10.192], [5.835, 0.018, 8.779], [7.173, 8.052, 11.632], [1.862, 1.843, 9.038], [3.276, 1.653, 5.892], [4.395, 8.027, 9.178], [8.519, 2.208, 10.023], [3.326, 4.811, 9.364], [3.079, 10.58, 14.656], [9.855, 7.717, 12.877], [10.386, 4.164, 10.645], [1.769, 6.87, 9.786], [7.012, 6.582, 7.809], [9.386, 5.436, 10.889], [3.934, 6.487, 6.43], [3.2, 9.074, 9.354], [9.583, 1.3, 7.758], [5.411, 6.386, 5.736], [4.66, 1.943, 6.71], [0.157, 7.94, 5.489], [6.974, 6.236, 6.208], [1.705, 0.588, 12.298], [3.066, 1.996, 10.058], [8.354, 1.778, 13.107], [1.915, 0.639, 7.946], [9.534, 1.0, 6.154], [1.792, 3.168, 8.076], [2.84, 7.321, 5.571], [8.152, 7.243, 8.769], [7.395, 0.229, 8.373], [2.162, 9.77, 5.685], [4.149, 7.168, 7.872], [7.429, 4.682, 5.889], [3.195, 5.057, 6.656], [1.643, 8.293, 6.068], [4.803, 0.721, 12.777], [4.328, 6.954, 10.43], [9.048, 9.944, 5.887], [7.467, 2.858, 7.803], [8.221, 4.881, 11.835], [2.733, 5.379, 11.878], [5.952, 0.329, 11.69], [4.41, 3.12, 7.8], [1.981, 0.748, 6.301], [4.649, 10.445, 14.272], [0.536, 1.738, 9.973], [5.691, 8.926, 8.938], [6.49, 6.79, 12.349], [7.337, 3.072, 6.195], [9.196, 7.953, 7.741], [1.437, 8.235, 7.665], [1.588, 9.54, 11.896], [8.382, 8.361, 19.452], [2.452, 8.27, 19.954], [2.099, 1.471, 24.739], [0.347, 7.869, 25.164], [2.382, 0.995, 19.317], [2.103, 10.717, 23.155], [2.625, 6.689, 14.535], [5.6, 10.725, 23.152], [9.098, 1.472, 24.737], [5.6, 8.198, 23.352], [9.195, 8.281, 17.608], [5.599, 1.474, 24.736], [0.569, 6.695, 21.313], [1.357, 0.643, 16.395], [5.599, 2.948, 23.346], [6.58, 7.864, 20.089], [7.35, 9.311, 23.635], [7.35, 5.429, 25.109], [5.599, 6.724, 24.74], [0.351, 4.057, 23.637], [3.851, 5.428, 25.112], [10.332, 1.276, 20.549], [9.124, 10.018, 20.58], [8.967, 2.648, 21.081], [5.131, 8.891, 14.326], [4.899, 1.982, 20.54], [7.261, 9.257, 21.52], [0.019, 4.014, 21.552], [0.349, 5.427, 25.109], [9.1, 8.193, 23.343], [0.336, 9.411, 21.497], [7.352, 7.871, 25.162], [7.704, 1.068, 20.573], [7.35, 4.061, 23.635], [2.099, 8.19, 23.349], [4.696, 6.906, 20.679], [3.848, 9.309, 23.639], [9.533, 5.641, 20.788], [7.35, 10.679, 25.11], [0.348, 10.677, 25.106], [7.323, 3.812, 21.586], [2.1, 2.94, 23.348], [9.072, 3.842, 19.502], [5.442, 9.531, 19.507], [3.847, 7.87, 25.167], [5.734, 5.014, 20.998], [9.101, 2.943, 23.348], [8.126, 9.437, 16.378], [3.88, 9.83, 21.579], [2.099, 10.142, 20.808], [3.849, 4.06, 23.637], [1.254, 6.16, 17.858], [5.395, 0.871, 15.383], [4.07, 8.131, 18.63], [2.099, 6.72, 24.741], [5.599, 5.476, 23.154], [3.849, 2.62, 25.163], [3.851, 10.678, 25.112], [6.691, 4.731, 13.189], [7.348, 2.622, 25.161], [9.097, 10.721, 23.152], [6.017, 5.822, 14.753], [5.704, 10.858, 21.03], [9.1, 5.47, 23.151], [0.349, 2.618, 25.167], [7.47, 6.203, 20.77], [2.5, 6.345, 21.164], [8.248, 6.732, 16.691], [9.099, 6.723, 24.735], [9.964, 6.256, 18.812], [0.35, 9.306, 23.634], [2.102, 5.469, 23.156], [3.354, 3.222, 19.634], [3.71, 9.468, 17.263], [7.347, 7.792, 15.002], [0.604, 4.958, 16.469], [9.897, 10.038, 18.654], [6.85, 3.592, 16.74], [4.189, 7.101, 12.973], [7.588, 2.977, 13.894], [2.341, 8.583, 15.751], [5.116, 3.986, 12.499], [3.555, 3.325, 17.373], [3.501, 1.151, 16.806], [8.956, 0.848, 14.272], [3.242, 2.821, 12.064], [10.188, 6.637, 11.696], [0.292, 1.442, 18.214], [5.802, 7.173, 18.258], [0.611, 7.921, 16.991], [9.44, 2.452, 16.789], [3.139, 6.829, 17.338], [1.044, 5.256, 14.262], [9.677, 6.877, 14.231], [1.743, 3.165, 13.784], [7.581, 1.522, 16.034], [2.143, 5.309, 19.512], [5.279, 4.466, 19.208], [3.764, 4.532, 21.531], [5.138, 4.996, 17.041], [0.791, 1.209, 14.251], [8.801, 4.558, 17.37]]}, "notes_on_the_results": {"known_limit": "Where our DFT code holds a lanthanide's 4f shell in the core, it uses pslibrary's PAW files with an added f projector. That projector was set by agreement with VASP, so a repeat in VASP isn't wholly independent. "}, "run_times": ["melt and quench of 2 cells with the learned potential PET-MAD, 64 runs (174 atoms): 2,109 to 6,602 s each on 4 vCPUs (AMD EPYC, Intel Xeon).", "r²SCAN relaxation in our DFT code, 126 runs (174 atoms): 210 to 1,578 s each on 16 vCPUs (AMD EPYC, Intel Xeon).", "HSE06 single point in our DFT code, 4 runs (174 atoms): 785 to 1,140 s each on 16 vCPUs (AMD EPYC, Intel Xeon)."]}